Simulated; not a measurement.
{"formula": "KBaB5O9", "space_group": "P2_1/c", "property": "electric field gradients and quadrupole couplings", "method": {"name": "r²SCAN", "program": "dft", "known_error": "In our tests on 74 crystals, 83 quadrupole couplings of various elements lay typically 10% from the measured ones, and within 25% four times in five, though small ones can be far off."}, "notes": ["The gradients are for atoms at rest. Vzz is the tensor's principal value of largest size. A coupling is the size of eQVzz/h, for the isotope's tabulated quadrupole moment Q (Stone, IAEA, INDC(NDS)-0833, 2021). A site's number counts its element's sites in the structure's order.", "The remaining notes are on the crystal's structure and ground state.", "The gap in r²SCAN is typically 20 to 30% too narrow, by our tests."], "caution": "Some of these results are doubtful; see the notes after them.", "structure": {"cell": {"a": 6.73, "b": 8.36, "c": 14.311, "beta": 92.75}, "sites": [["K", "4e", 0.0136, 0.1425, 0.4024], ["Ba", "4e", 0.4272, 0.5322, 0.7267], ["B", "4e", 0.0388, 0.2085, 0.6796], ["B", "4e", 0.104, 0.5191, 0.3085], ["B", "4e", 0.2956, 0.7276, 0.3977], ["B", "4e", 0.3417, 0.1919, 0.571], ["B", "4e", 0.433, 0.691, 0.0578], ["O", "4e", 0.0576, 0.1178, 0.2064], ["O", "4e", 0.1266, 0.1218, 0.7618], ["O", "4e", 0.1516, 0.1733, 0.5959], ["O", "4e", 0.1666, 0.6665, 0.8413], ["O", "4e", 0.2547, 0.5594, 0.3718], ["O", "4e", 0.2847, 0.7499, 0.4975], ["O", "4e", 0.3801, 0.1586, 0.4792], ["O", "4e", 0.4065, 0.6711, 0.1487], ["O", "4e", 0.4924, 0.2432, 0.6315]], "relaxed_in": "r²SCAN", "starting_structure": "a calculated one from the Materials Project"}, "values": {"sites": {"K": {"Vzz_1e21_V_per_m2": 2.35, "asymmetry": 0.76, "isotope": "39K", "quadrupole_coupling_size_MHz": 3.42, "highest_NQR_line_MHz": 1.87}, "Ba": {"Vzz_1e21_V_per_m2": -12.1, "asymmetry": 0.85, "isotope": "137Ba", "quadrupole_coupling_size_MHz": 69.0, "highest_NQR_line_MHz": 38.4}, "B1": {"Vzz_1e21_V_per_m2": -0.46, "asymmetry": 0.05, "Vzz_axis": "at 14° to its shortest bond (to O)", "isotope": "11B", "quadrupole_coupling_size_MHz": 0.456, "highest_NQR_line_MHz": 0.228}, "B2": {"Vzz_1e21_V_per_m2": 2.49, "asymmetry": 0.08, "Vzz_axis": "at 89° to its shortest bond (to O)", "isotope": "11B", "quadrupole_coupling_size_MHz": 2.44, "highest_NQR_line_MHz": 1.22}, "B3": {"Vzz_1e21_V_per_m2": 0.63, "asymmetry": 0.93, "Vzz_axis": "towards a neighbouring O", "isotope": "11B", "quadrupole_coupling_size_MHz": 0.623, "highest_NQR_line_MHz": 0.353}, "B4": {"Vzz_1e21_V_per_m2": 2.53, "asymmetry": 0.2, "Vzz_axis": "at 90° to its shortest bond (to O)", "isotope": "11B", "quadrupole_coupling_size_MHz": 2.49, "highest_NQR_line_MHz": 1.25}, "B5": {"Vzz_1e21_V_per_m2": 2.49, "asymmetry": 0.61, "Vzz_axis": "at 89° to its shortest bond (to O)", "isotope": "11B", "quadrupole_coupling_size_MHz": 2.44, "highest_NQR_line_MHz": 1.3}, "O1": {"Vzz_1e21_V_per_m2": 8.11, "asymmetry": 0.51, "isotope": "17O", "quadrupole_coupling_size_MHz": 5.02, "highest_NQR_line_MHz": 1.44}, "O2": {"Vzz_1e21_V_per_m2": 9.71, "asymmetry": 0.3, "isotope": "17O", "quadrupole_coupling_size_MHz": 6.01, "highest_NQR_line_MHz": 1.77}, "O3": {"Vzz_1e21_V_per_m2": 9.51, "asymmetry": 0.3, "isotope": "17O", "quadrupole_coupling_size_MHz": 5.89, "highest_NQR_line_MHz": 1.74}, "O4": {"Vzz_1e21_V_per_m2": 9.49, "asymmetry": 0.74, "isotope": "17O", "quadrupole_coupling_size_MHz": 5.87, "highest_NQR_line_MHz": 1.62}, "O5": {"Vzz_1e21_V_per_m2": 8.18, "asymmetry": 0.42, "isotope": "17O", "quadrupole_coupling_size_MHz": 5.06, "highest_NQR_line_MHz": 1.47}, "O6": {"Vzz_1e21_V_per_m2": 8.74, "asymmetry": 0.13, "isotope": "17O", "quadrupole_coupling_size_MHz": 5.41, "highest_NQR_line_MHz": 1.62}, "O7": {"Vzz_1e21_V_per_m2": 7.89, "asymmetry": 0.45, "isotope": "17O", "quadrupole_coupling_size_MHz": 4.88, "highest_NQR_line_MHz": 1.41}, "O8": {"Vzz_1e21_V_per_m2": -6.38, "asymmetry": 0.35, "isotope": "17O", "quadrupole_coupling_size_MHz": 3.95, "highest_NQR_line_MHz": 1.16}, "O9": {"Vzz_1e21_V_per_m2": 7.75, "asymmetry": 0.12, "isotope": "17O", "quadrupole_coupling_size_MHz": 4.8, "highest_NQR_line_MHz": 1.44}}}, "ground_state": {"method": "r²SCAN", "program": "dft", "energy_above_hull_meV_per_atom": 0, "magnetic_order": "none"}, "notes_on_the_results": {"notes": ["By Löwdin's projections, B2's p orbital along the axis of Vzz holds 0.54 electrons, and the two across it 0.62 each on average; B4's p orbital along the axis of Vzz holds 0.52 electrons, and the two across it 0.62 each on average; B5's p orbital along the axis of Vzz holds 0.55 electrons, and the two across it 0.63 each on average. These counts move charge from anions to cations, so they compare only between sites with like neighbours, and to about 0.03 electron. In our tests an imbalance of under 0.2 electron followed the gradient poorly.", "Where the asymmetry is near 1, Vzz's sign and axis say little."]}, "run_times": {"this_property": ["r²SCAN single point with electric field gradients (64 atoms, 48 k-points): 18 s on 16 vCPUs (AMD EPYC).", "r²SCAN single point (64 atoms, 48 k-points): 46 s on 16 vCPUs (AMD EPYC).", "Together these used 17 vCPU-minutes."]}}